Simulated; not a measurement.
{"formula": "WCl4", "space_group": "C2/m", "property": "relaxed structure and ground state", "method": {"name": "SCAN", "program": "VASP 6.6.1", "in_general": "The crystal is relaxed with density functional theory in VASP, a plane-wave PAW code, using SCAN, a meta-GGA functional, with spin. DFT starts from a learned potential's guess (PET-MAD or PET-OMat) where that lies near the starting structure, and from the starting structure too where the guess goes far. A few collinear magnetic orders are tried wherever a moment survives, and the relaxation keeps the starting symmetry unless such an order lowers it. All this is at 0 K, for perfectly ordered crystals, without zero-point energy, spin–orbit coupling, a Hubbard U or long-range dispersion forces. VASP gives the energies, forces and stresses, and our own optimiser moves the atoms and the cell, with the stress corrected for the finite cutoff."}, "structure": {"cell": {"a": 12.112, "b": 6.441, "c": 8.192, "beta": 130.88}, "sites": [["W", "4g", 0, 0.2033, 0], ["Cl", "4i", 0.2122, 0, 0.182], ["Cl", "4i", 0.3226, 0, 0.8475], ["Cl", "8j", 0.0247, 0.2385, 0.3001]], "relaxed_in": "SCAN", "starting_structure": "a calculated one from the Materials Project", "before_relaxation": {"space_group": "C2/m", "cell": {"a": 12.186, "b": 6.467, "c": 8.289, "beta": 130.82}, "sites": [["W", "4g", 0, 0.2036, 0], ["Cl", "4i", 0.212, 0, 0.1833], ["Cl", "4i", 0.3233, 0, 0.8472], ["Cl", "8j", 0.0216, 0.2383, 0.295]]}}, "values": {"volume_Å3_per_atom": 24.16, "density_g_per_cm3": 4.48, "formation_energy_eV_per_atom": -1.01, "band_gap_eV": 0.39, "least_direct_gap_eV": 0.48, "magnetic_order": "none"}, "notes_on_the_results": {"notes": ["Relaxed WCl₄: space group C2/m, 10 atoms in the primitive cell, 24.16 Å³ per atom, 4.48 g/cm³", "Neighbours: W has 6 Cl (2 at 2.29, 2 at 2.35 and 2 at 2.51 Å) and 1 W at 2.62 Å [WCl₆ octahedron, angles 81 to 112°]. Cl1 has 2 W at 2.35 Å (68° apart). Cl2 has 2 W at 2.51 Å (99° apart). Cl3 has 1 W at 2.29 Å.", "The strongest bonds, judged by their lengths, form chains, and the shortest contact between those is Cl–Cl at 3.65 Å.", "Formation energy: −1.010 eV per atom, from bcc W (space group Im-3m) and Cl₂ molecules.", "Magnetism: no moments. No lower state came from starting with parallel or opposed spins.", "Band gap (SCAN): 0.39 eV, indirect, from a point near k = (0, 0.72, 0) to the zone-boundary point k = (1, 0, −0.5). The least direct gap is 0.48 eV, at a point near k = (0, 0.69, 0). Here k is in the reciprocal axes of the conventional cell."]}, "run_times": {"this_calculation": ["VASP, SCAN single point, 3 runs (10 atoms, light settings): from 2.1 min (45 k-points) to 19 min (24 k-points, spin-polarised) on 4 vCPUs (AMD EPYC), summing to 37 min.", "VASP, SCAN single point (10 atoms, 128 k-points): 2.0 min on 16 vCPUs (AMD EPYC).", "The learned potential PET-OMat, finite-difference Hessian to precondition DFT's relaxation, 2 runs (10 atoms): 11 to 13 s each on 4 vCPUs (AMD EPYC).", "VASP, SCAN relaxation, 2 runs (10 atoms): 3.6 min (100 k-points, 4 steps) and 8.1 min (45 k-points, 10 steps) on 16 vCPUs (Intel Xeon).", "VASP, SCAN single point with band energies (10 atoms, 100 k-points, bands at 243 k-points): 10 min on 16 vCPUs (AMD EPYC).", "Together these used 8.9 vCPU-hours."]}}